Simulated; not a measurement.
{"series": "Ions by the loss of Cl from TaCl3X, in the gas", "what_changes": "the ligand X", "about": "These values are gathered from the members' own records, and the series may have further members that aren't given here. A pair of members is compared in the methods that have both. The methods disagree on it if two put it in opposite orders, each by more than any stated margin, and it's otherwise too close to tell if one is within that margin. Signs are counted likewise. A percentage is null where the mean size is within the margin. Agreement between methods doesn't show that they're right.", "quantities": [{"quantity": "the threshold at 0 K of dissociative attachment, with the electron on what is lost, in eV", "methods_and_checks": ["A threshold is the least energy that an electron has to bring for the parts at rest, with no barrier or resonance calculated, and a negative one means that the step gives out energy. Single points in PySCF, in a triple-zeta basis with diffuse functions (quadruple zeta for CCSD(T)), on ωB97X-D3(BJ) structures, with a shared spin–orbit shift and, unless the value is vertical, zero-point energy. A member may never have been made. Each ion has the lowest form that any start reached. Other isomers weren't searched for, and may lie lower. Thresholds of attachment aren't checked against measurements."], "members": [{"member": "e⁻ + TaHCl3 → TaHCl2 + Cl⁻ (X = H)", "ωB97M-V": 1.01, "PBE0-D3(BJ)": 1.06, "r²SCAN-D4": 1.1, "B2GP-PLYP-D3(BJ)": 1.13, "CCSD(T)": 1.01}, {"member": "e⁻ + TaMeCl3 → TaMeCl2 + Cl⁻ (X = Me)", "note": "The methods disagree on the spin of TaMeCl2: the singlet is lower in ωB97M-V, by up to 0.02 eV. The relaxed TaMeCl2 is taken as the triplet in every method.", "ωB97M-V": 1.06, "PBE0-D3(BJ)": 1.1, "r²SCAN-D4": 1.14, "B2GP-PLYP-D3(BJ)": 1.18, "CCSD(T)": 1.06}, {"member": "e⁻ + TaEtCl3 → TaEtCl2 + Cl⁻ (X = Et)", "note": "The singlet of TaEtCl2 lies too close to its triplet to be sure of its spin.", "ωB97M-V": 1.11, "PBE0-D3(BJ)": 1.14, "r²SCAN-D4": 1.17, "B2GP-PLYP-D3(BJ)": 1.23, "CCSD(T)": 1.1}, {"member": "e⁻ + TaFCl3 → TaFCl2 + Cl⁻ (X = F)", "note": "The triplet of TaFCl2 lies too close to its singlet to be sure of its spin. In ωB97M-V, TaFCl2 is a mixture of spins (⟨S²⟩ is 0.29, against 0.00 for a pure singlet), and no energy is corrected for that.", "ωB97M-V": 0.61, "PBE0-D3(BJ)": 0.81, "r²SCAN-D4": 0.82, "B2GP-PLYP-D3(BJ)": 0.8, "CCSD(T)": 0.65}, {"member": "e⁻ + TaCl4 → TaCl3 + Cl⁻ (X = Cl)", "note": "The methods disagree on the spin of TaCl3: the triplet is lower in PBE0-D3(BJ), by up to 0.03 eV. The relaxed TaCl3 is taken as the singlet in every method. In ωB97M-V, TaCl3 is a mixture of spins (⟨S²⟩ is 0.43, against 0.00 for a pure singlet), and no energy is corrected for that.", "ωB97M-V": 0.68, "PBE0-D3(BJ)": 0.89, "r²SCAN-D4": 0.87, "B2GP-PLYP-D3(BJ)": 0.88, "CCSD(T)": 0.74}, {"member": "e⁻ + TaCl3Br → TaCl2Br + Cl⁻ (X = Br)", "note": "The methods disagree on the spin of TaCl2Br: the singlet is lower in ωB97M-V, by up to 0.04 eV. The relaxed TaCl2Br is taken as the triplet in every method.", "ωB97M-V": 0.86, "PBE0-D3(BJ)": 0.94, "r²SCAN-D4": 0.98, "B2GP-PLYP-D3(BJ)": 1.02, "CCSD(T)": 0.88}, {"member": "e⁻ + TaCl3I → TaCl2I + Cl⁻ (X = I)", "note": "The singlet of TaCl2I lies too close to its triplet to be sure of its spin.", "ωB97M-V": 0.84, "PBE0-D3(BJ)": 0.92, "r²SCAN-D4": 0.96, "B2GP-PLYP-D3(BJ)": 1.02, "CCSD(T)": 0.86}, {"member": "e⁻ + TaCl3(NH2) → TaCl2(NH2) + Cl⁻ (X = NH2, amido)", "note": "The methods disagree on the spin of TaCl2(NH2): the triplet is lower in PBE0-D3(BJ), by up to 0.06 eV. The relaxed TaCl2(NH2) is taken as the singlet in every method. In ωB97M-V, TaCl2(NH2) is a mixture of spins (⟨S²⟩ is 0.53, against 0.00 for a pure singlet), and no energy is corrected for that.", "ωB97M-V": 0.82, "PBE0-D3(BJ)": 0.99, "r²SCAN-D4": 0.94, "B2GP-PLYP-D3(BJ)": 0.98, "CCSD(T)": 0.88}, {"member": "e⁻ + TaCl3(NMe2) → TaCl2(NMe2) + Cl⁻ (X = NMe2, dimethylamido)", "note": "The methods disagree on the spin of TaCl2(NMe2): the triplet is lower in PBE0-D3(BJ), by up to 0.02 eV. The relaxed TaCl2(NMe2) is taken as the singlet in every method. In ωB97M-V, TaCl2(NMe2) is a mixture of spins (⟨S²⟩ is 0.37, against 0.00 for a pure singlet), and no energy is corrected for that.", "ωB97M-V": 0.97, "PBE0-D3(BJ)": 1.15, "r²SCAN-D4": 1.11, "B2GP-PLYP-D3(BJ)": 1.14, "CCSD(T)": 0.99}, {"member": "e⁻ + TaCl3(NEtMe) → TaCl2(NEtMe) + Cl⁻ (X = NEtMe, ethylmethylamido)", "note": "The methods disagree on the spin of TaCl2(NEtMe): the triplet is lower in PBE0-D3(BJ), by up to 0.05 eV. The relaxed TaCl2(NEtMe) is taken as the singlet in every method. In ωB97M-V, TaCl2(NEtMe) is a mixture of spins (⟨S²⟩ is 0.39, against 0.00 for a pure singlet), and no energy is corrected for that.", "ωB97M-V": 1.02, "PBE0-D3(BJ)": 1.19, "r²SCAN-D4": 1.15, "B2GP-PLYP-D3(BJ)": 1.2}, {"member": "e⁻ + TaCl3(OH) → TaCl2(OH) + Cl⁻ (X = OH, hydroxo)", "note": "The triplet of TaCl2(OH) lies too close to its singlet to be sure of its spin. In ωB97M-V, TaCl2(OH) is a mixture of spins (⟨S²⟩ is 0.32, against 0.00 for a pure singlet), and no energy is corrected for that.", "ωB97M-V": 0.62, "PBE0-D3(BJ)": 0.83, "r²SCAN-D4": 0.84, "B2GP-PLYP-D3(BJ)": 0.8, "CCSD(T)": 0.66}, {"member": "e⁻ + TaCl3(OMe) → TaCl2(OMe) + Cl⁻ (X = OMe, methoxo)", "note": "In ωB97M-V, TaCl2(OMe) is a mixture of spins (⟨S²⟩ is 0.26, against 0.00 for a pure singlet), and no energy is corrected for that.", "ωB97M-V": 0.63, "PBE0-D3(BJ)": 0.83, "r²SCAN-D4": 0.84, "B2GP-PLYP-D3(BJ)": 0.81, "CCSD(T)": 0.65}, {"member": "e⁻ + TaCl3(OEt) → TaCl2(OEt) + Cl⁻ (X = OEt, ethoxo)", "note": "In ωB97M-V, TaCl2(OEt) is a mixture of spins (⟨S²⟩ is 0.25, against 0.00 for a pure singlet), and no energy is corrected for that.", "ωB97M-V": 0.64, "PBE0-D3(BJ)": 0.84, "r²SCAN-D4": 0.85, "B2GP-PLYP-D3(BJ)": 0.82, "CCSD(T)": 0.61}, {"member": "e⁻ + TaCl3(OiPr) → TaCl2(OiPr) + Cl⁻ (X = OiPr, isopropoxo)", "note": "In ωB97M-V, TaCl2(OiPr) is a mixture of spins (⟨S²⟩ is 0.25, against 0.00 for a pure singlet), and no energy is corrected for that.", "ωB97M-V": 0.65, "PBE0-D3(BJ)": 0.85, "r²SCAN-D4": 0.86, "B2GP-PLYP-D3(BJ)": 0.83}, {"member": "e⁻ + TaCl3(OtBu) → TaCl2(OtBu) + Cl⁻ (X = OtBu, tert-butoxo)", "note": "In ωB97M-V, TaCl2(OtBu) is a mixture of spins (⟨S²⟩ is 0.24, against 0.00 for a pure singlet), and no energy is corrected for that.", "ωB97M-V": 0.65, "PBE0-D3(BJ)": 0.85, "r²SCAN-D4": 0.86, "B2GP-PLYP-D3(BJ)": 0.83}], "agreement": {"margin": 0.05, "all methods": {"on_each_member's_sign": {"agree": 15, "disagree": 0}, "on_each_pair's_order": {"agree": 70, "disagree": 0, "too_close_to_tell": 35}}, "PBE0-D3(BJ) against ωB97M-V": {"on_each_member's_sign": {"agree": 15, "disagree": 0}, "on_each_pair's_order": {"agree": 72, "disagree": 0, "too_close_to_tell": 33}, "mean_difference": 0.148, "mean_absolute_difference_as_percent_of_the_mean_size": 18.2, "mean_absolute_difference_in_changes_between_members_as_percent_of_their_mean_size": 35.6}, "r²SCAN-D4 against ωB97M-V": {"on_each_member's_sign": {"agree": 15, "disagree": 0}, "on_each_pair's_order": {"agree": 73, "disagree": 0, "too_close_to_tell": 32}, "mean_difference": 0.155, "mean_absolute_difference_as_percent_of_the_mean_size": 19.1, "mean_absolute_difference_in_changes_between_members_as_percent_of_their_mean_size": 30.3}, "B2GP-PLYP-D3(BJ) against ωB97M-V": {"on_each_member's_sign": {"agree": 15, "disagree": 0}, "on_each_pair's_order": {"agree": 75, "disagree": 0, "too_close_to_tell": 30}, "mean_difference": 0.167, "mean_absolute_difference_as_percent_of_the_mean_size": 20.5, "mean_absolute_difference_in_changes_between_members_as_percent_of_their_mean_size": 13.0}, "CCSD(T) against ωB97M-V": {"on_each_member's_sign": {"agree": 12, "disagree": 0}, "on_each_pair's_order": {"agree": 52, "disagree": 0, "too_close_to_tell": 14}, "mean_difference": 0.02, "mean_absolute_difference_as_percent_of_the_mean_size": 3.2, "mean_absolute_difference_in_changes_between_members_as_percent_of_their_mean_size": 14.7}}}, {"quantity": "the threshold at 0 K of dissociative ionisation, in eV", "methods_and_checks": ["A threshold is the least energy that an electron has to bring for the parts at rest, with no barrier or resonance calculated, and a negative one means that the step gives out energy. Single points in PySCF, in a triple-zeta basis with diffuse functions (quadruple zeta for CCSD(T)), on ωB97X-D3(BJ) structures, with a shared spin–orbit shift and, unless the value is vertical, zero-point energy. A member may never have been made. Each ion has the lowest form that any start reached. Other isomers weren't searched for, and may lie lower. The check that follows covers only the members that are marked as within it. On 16 measured thresholds of dissociative ionisation (of halomethanes, three hydrides and three carbonyls), ωB97M-V is off by a mean of 0.25 eV (2.1%), which passes the limit of 3% that was set beforehand, as do its trends."], "members": [{"member": "e⁻ + TaHCl3 → TaHCl2⁺ + Cl + 2 e⁻ (X = H)", "ωB97M-V": 12.43, "PBE0-D3(BJ)": 12.39, "r²SCAN-D4": 12.43, "B2GP-PLYP-D3(BJ)": 12.39, "CCSD(T)": 12.38}, {"member": "e⁻ + TaMeCl3 → TaMeCl2⁺ + Cl + 2 e⁻ (X = Me)", "ωB97M-V": 11.79, "PBE0-D3(BJ)": 11.73, "r²SCAN-D4": 11.73, "B2GP-PLYP-D3(BJ)": 11.75, "CCSD(T)": 11.75}, {"member": "e⁻ + TaEtCl3 → TaEtCl2⁺ (rearranged) + Cl + 2 e⁻ (X = Et)", "note": "TaEtCl2⁺ has 1 new Ta–C contact at a bonding distance (2.44 Å) and 1 new Ta–H contact at a bonding distance (2.03 Å). So this value isn't comparable with an intact ion's.", "ωB97M-V": 11.35, "PBE0-D3(BJ)": 11.26, "r²SCAN-D4": 11.28, "B2GP-PLYP-D3(BJ)": 11.31, "CCSD(T)": 11.3}, {"member": "e⁻ + TaFCl3 → TaFCl2⁺ + Cl + 2 e⁻ (X = F)", "ωB97M-V": 12.07, "PBE0-D3(BJ)": 12.03, "r²SCAN-D4": 12.05, "B2GP-PLYP-D3(BJ)": 12.0, "CCSD(T)": 11.96}, {"member": "e⁻ + TaCl4 → TaCl3⁺ + Cl + 2 e⁻ (X = Cl)", "ωB97M-V": 11.96, "PBE0-D3(BJ)": 11.92, "r²SCAN-D4": 11.92, "B2GP-PLYP-D3(BJ)": 11.89, "CCSD(T)": 11.85}, {"member": "e⁻ + TaCl3Br → TaCl2Br⁺ + Cl + 2 e⁻ (X = Br)", "ωB97M-V": 11.91, "PBE0-D3(BJ)": 11.85, "r²SCAN-D4": 11.85, "B2GP-PLYP-D3(BJ)": 11.82, "CCSD(T)": 11.78}, {"member": "e⁻ + TaCl3I → TaCl2I⁺ + Cl + 2 e⁻ (X = I)", "ωB97M-V": 11.85, "PBE0-D3(BJ)": 11.77, "r²SCAN-D4": 11.76, "B2GP-PLYP-D3(BJ)": 11.72, "CCSD(T)": 11.67}, {"member": "e⁻ + TaCl3(NH2) → TaCl2(NH2)⁺ + Cl + 2 e⁻ (X = NH2, amido)", "ωB97M-V": 11.41, "PBE0-D3(BJ)": 11.37, "r²SCAN-D4": 11.34, "B2GP-PLYP-D3(BJ)": 11.34, "CCSD(T)": 11.31}, {"member": "e⁻ + TaCl3(NMe2) → TaCl2(NMe2)⁺ + Cl + 2 e⁻ (X = NMe2, dimethylamido)", "ωB97M-V": 11.12, "PBE0-D3(BJ)": 11.06, "r²SCAN-D4": 11.03, "B2GP-PLYP-D3(BJ)": 11.01, "CCSD(T)": 10.99}, {"member": "e⁻ + TaCl3(NEtMe) → TaCl2(NEtMe)⁺ + Cl + 2 e⁻ (X = NEtMe, ethylmethylamido)", "ωB97M-V": 11.12, "PBE0-D3(BJ)": 11.05, "r²SCAN-D4": 11.04, "B2GP-PLYP-D3(BJ)": 11.02}, {"member": "e⁻ + TaCl3(OH) → TaCl2(OH)⁺ + Cl + 2 e⁻ (X = OH, hydroxo)", "ωB97M-V": 11.47, "PBE0-D3(BJ)": 11.44, "r²SCAN-D4": 11.47, "B2GP-PLYP-D3(BJ)": 11.4, "CCSD(T)": 11.37}, {"member": "e⁻ + TaCl3(OMe) → TaCl2(OMe)⁺ + Cl + 2 e⁻ (X = OMe, methoxo)", "ωB97M-V": 11.19, "PBE0-D3(BJ)": 11.16, "r²SCAN-D4": 11.18, "B2GP-PLYP-D3(BJ)": 11.1, "CCSD(T)": 11.08}, {"member": "e⁻ + TaCl3(OEt) → TaCl2(OEt)⁺ + Cl + 2 e⁻ (X = OEt, ethoxo)", "ωB97M-V": 11.12, "PBE0-D3(BJ)": 11.07, "r²SCAN-D4": 11.09, "B2GP-PLYP-D3(BJ)": 11.01, "CCSD(T)": 10.99}, {"member": "e⁻ + TaCl3(OiPr) → TaCl2(OiPr)⁺ + Cl + 2 e⁻ (X = OiPr, isopropoxo)", "ωB97M-V": 11.05, "PBE0-D3(BJ)": 11.0, "r²SCAN-D4": 11.01, "B2GP-PLYP-D3(BJ)": 10.94}, {"member": "e⁻ + TaCl3(OtBu) → TaCl2(OtBu)⁺ + Cl + 2 e⁻ (X = OtBu, tert-butoxo)", "ωB97M-V": 10.98, "PBE0-D3(BJ)": 10.93, "r²SCAN-D4": 10.94, "B2GP-PLYP-D3(BJ)": 10.87}], "agreement": {"margin": 0.05, "all methods": {"on_each_member's_sign": {"agree": 15, "disagree": 0}, "on_each_pair's_order": {"agree": 96, "disagree": 1, "too_close_to_tell": 8}}, "PBE0-D3(BJ) against ωB97M-V": {"on_each_member's_sign": {"agree": 15, "disagree": 0}, "on_each_pair's_order": {"agree": 99, "disagree": 0, "too_close_to_tell": 6}, "mean_difference": -0.0527, "mean_absolute_difference_as_percent_of_the_mean_size": 0.5, "mean_absolute_difference_in_changes_between_members_as_percent_of_their_mean_size": 3.9}, "r²SCAN-D4 against ωB97M-V": {"on_each_member's_sign": {"agree": 15, "disagree": 0}, "on_each_pair's_order": {"agree": 98, "disagree": 0, "too_close_to_tell": 7}, "mean_difference": -0.0467, "mean_absolute_difference_as_percent_of_the_mean_size": 0.4, "mean_absolute_difference_in_changes_between_members_as_percent_of_their_mean_size": 7.0}, "B2GP-PLYP-D3(BJ) against ωB97M-V": {"on_each_member's_sign": {"agree": 15, "disagree": 0}, "on_each_pair's_order": {"agree": 99, "disagree": 0, "too_close_to_tell": 6}, "mean_difference": -0.0833, "mean_absolute_difference_as_percent_of_the_mean_size": 0.7, "mean_absolute_difference_in_changes_between_members_as_percent_of_their_mean_size": 6.5}, "CCSD(T) against ωB97M-V": {"on_each_member's_sign": {"agree": 12, "disagree": 0}, "on_each_pair's_order": {"agree": 61, "disagree": 1, "too_close_to_tell": 4}, "mean_difference": -0.103, "mean_absolute_difference_as_percent_of_the_mean_size": 0.9, "mean_absolute_difference_in_changes_between_members_as_percent_of_their_mean_size": 9.1}}}, {"quantity": "the threshold at 0 K of dissociative attachment, with the electron on what remains, in eV", "methods_and_checks": ["A threshold is the least energy that an electron has to bring for the parts at rest, with no barrier or resonance calculated, and a negative one means that the step gives out energy. Single points in PySCF, in a triple-zeta basis with diffuse functions (quadruple zeta for CCSD(T)), on ωB97X-D3(BJ) structures, with a shared spin–orbit shift and, unless the value is vertical, zero-point energy. A member may never have been made. Each ion has the lowest form that any start reached. Other isomers weren't searched for, and may lie lower. Thresholds of attachment aren't checked against measurements."], "members": [{"member": "e⁻ + TaHCl3 → TaHCl2⁻ + Cl (X = H)", "note": "The doublet of TaHCl2⁻ lies too close to its quartet to be sure of its spin.", "ωB97M-V": 3.5, "PBE0-D3(BJ)": 3.44, "r²SCAN-D4": 3.58, "B2GP-PLYP-D3(BJ)": 3.63, "CCSD(T)": 3.46}, {"member": "e⁻ + TaMeCl3 → TaMeCl2⁻ + Cl (X = Me)", "note": "The methods disagree on the spin of TaMeCl2⁻: the quartet is lower in PBE0-D3(BJ) and r²SCAN-D4, by up to 0.12 eV. The relaxed TaMeCl2⁻ is taken as the doublet in every method.", "ωB97M-V": 3.5, "PBE0-D3(BJ)": 3.65, "r²SCAN-D4": 3.72, "B2GP-PLYP-D3(BJ)": 3.57, "CCSD(T)": 3.37}, {"member": "e⁻ + TaEtCl3 → TaEtCl2⁻ + Cl (X = Et)", "note": "The methods disagree on the spin of TaEtCl2⁻: the quartet is lower in PBE0-D3(BJ) and r²SCAN-D4, by up to 0.13 eV. The relaxed TaEtCl2⁻ is taken as the doublet in every method.", "ωB97M-V": 3.57, "PBE0-D3(BJ)": 3.73, "r²SCAN-D4": 3.77, "B2GP-PLYP-D3(BJ)": 3.65, "CCSD(T)": 3.44}, {"member": "e⁻ + TaFCl3 → TaFCl2⁻ + Cl (X = F)", "ωB97M-V": 3.06, "PBE0-D3(BJ)": 3.2, "B2GP-PLYP-D3(BJ)": 3.1, "CCSD(T)": 2.92}, {"member": "e⁻ + TaCl4 → TaCl3⁻ + Cl (X = Cl)", "note": "The doublet of TaCl3⁻ lies too close to its quartet to be sure of its spin.", "ωB97M-V": 3.0, "PBE0-D3(BJ)": 2.99, "r²SCAN-D4": 3.15, "B2GP-PLYP-D3(BJ)": 3.15, "CCSD(T)": 2.96}, {"member": "e⁻ + TaCl3Br → TaCl2Br⁻ + Cl (X = Br)", "ωB97M-V": 2.92, "PBE0-D3(BJ)": 2.92, "r²SCAN-D4": 3.08, "B2GP-PLYP-D3(BJ)": 3.09, "CCSD(T)": 2.88}, {"member": "e⁻ + TaCl3I → TaCl2I⁻ + Cl (X = I)", "ωB97M-V": 2.79, "PBE0-D3(BJ)": 2.82, "r²SCAN-D4": 2.97, "B2GP-PLYP-D3(BJ)": 3.02, "CCSD(T)": 2.78}, {"member": "e⁻ + TaCl3(NH2) → TaCl2(NH2)⁻ + Cl (X = NH2, amido)", "note": "The methods disagree on the spin of TaCl2(NH2)⁻: the quartet is lower in PBE0-D3(BJ) and r²SCAN-D4, by up to 0.06 eV. The relaxed TaCl2(NH2)⁻ is taken as the doublet in every method.", "ωB97M-V": 3.58, "PBE0-D3(BJ)": 3.7, "r²SCAN-D4": 3.78, "B2GP-PLYP-D3(BJ)": 3.58, "CCSD(T)": 3.38}, {"member": "e⁻ + TaCl3(NMe2) → TaCl2(NMe2)⁻ + Cl (X = NMe2, dimethylamido)", "note": "The methods disagree on the spin of TaCl2(NMe2)⁻: the quartet is lower in PBE0-D3(BJ) and r²SCAN-D4, by up to 0.09 eV. The relaxed TaCl2(NMe2)⁻ is taken as the doublet in every method.", "ωB97M-V": 3.73, "PBE0-D3(BJ)": 3.86, "r²SCAN-D4": 3.92, "B2GP-PLYP-D3(BJ)": 3.78, "CCSD(T)": 3.57}, {"member": "e⁻ + TaCl3(NEtMe) → TaCl2(NEtMe)⁻ + Cl (X = NEtMe, ethylmethylamido)", "note": "The methods disagree on the spin of TaCl2(NEtMe)⁻: the quartet is lower in PBE0-D3(BJ) and r²SCAN-D4, by up to 0.08 eV. The relaxed TaCl2(NEtMe)⁻ is taken as the doublet in every method.", "ωB97M-V": 3.8, "PBE0-D3(BJ)": 3.93, "r²SCAN-D4": 4.0, "B2GP-PLYP-D3(BJ)": 3.85}, {"member": "e⁻ + TaCl3(OH) → TaCl2(OH)⁻ (rearranged) + Cl (X = OH, hydroxo)", "note": "TaCl2(OH)⁻ has 1 new Ta–H contact at a bonding distance (2.27 Å). So this value isn't comparable with an intact ion's.", "PBE0-D3(BJ)": 3.43, "r²SCAN-D4": 3.54, "B2GP-PLYP-D3(BJ)": 3.34, "CCSD(T)": 3.16}, {"member": "e⁻ + TaCl3(OMe) → TaCl2(OMe)⁻ + Cl (X = OMe, methoxo)", "ωB97M-V": 3.46, "PBE0-D3(BJ)": 3.6}, {"member": "e⁻ + TaCl3(OEt) → TaCl2(OEt)⁻ + Cl (X = OEt, ethoxo)", "ωB97M-V": 3.5, "PBE0-D3(BJ)": 3.64, "CCSD(T)": 3.36}, {"member": "e⁻ + TaCl3(OiPr) → TaCl2(OiPr)⁻ + Cl (X = OiPr, isopropoxo)", "ωB97M-V": 3.51, "PBE0-D3(BJ)": 3.66, "r²SCAN-D4": 3.75, "B2GP-PLYP-D3(BJ)": 3.58}, {"member": "e⁻ + TaCl3(OtBu) → TaCl2(OtBu)⁻ + Cl (X = OtBu, tert-butoxo)", "ωB97M-V": 3.51, "PBE0-D3(BJ)": 3.67, "r²SCAN-D4": 3.76, "B2GP-PLYP-D3(BJ)": 3.59}]}]}